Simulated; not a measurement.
{"formula": "AgBi2SbS6", "space_group": "R3", "property": "band gap under pressure", "method": {"name": "r²SCAN+rVV10, from cells of slightly less and more volume with the shape and atoms relaxed, at 0 K", "program": "dft", "known_error": "In our tests of r²SCAN on nine mostly stiff crystals without moments, the gap's dE/d ln V was on average 1.0 eV from the measured one and its dE/dP 7 meV per GPa, though a soft crystal's error per GPa can be many times that."}, "notes": ["The slopes leave out spin–orbit coupling, which can change them.", "The remaining notes are on the crystal's structure and ground state.", "r²SCAN+rVV10 puts Cu's and Ag's filled d levels too high, so such a compound's gap is typically 0.6 to 1.1 eV too narrow, and can close."], "caution": "Some of these results are doubtful; see the notes after them.", "values": {"gap_slope_with_pressure_meV_per_GPa": null, "gap_slope_with_log_volume_eV": null, "least_direct_gap_slope_with_log_volume_eV": -1.6, "hydrostatic_bulk_modulus_GPa": 40.1}, "structure": {"cell": {"a": 6.931, "c": 17.429}, "sites": [["Ag", "3a", 0, 0, 0], ["Bi", "3a", 0, 0, 0.2288], ["Bi", "3a", 0, 0, 0.7499], ["Sb", "3a", 0, 0, 0.4355], ["S", "9b", 0.0057, 0.4038, 0.1815], ["S", "9b", 0.0588, 0.6799, 0.0072]], "relaxed_in": "r²SCAN+rVV10", "starting_structure": "a calculated one from the Alexandria database"}, "ground_state": {"method": "r²SCAN+rVV10", "program": "dft", "energy_above_hull_meV_per_atom": 69, "band_gap_eV": 0.85, "band_gap_with_spin_orbit_eV": 0.8, "magnetic_order": "none"}, "notes_on_the_results": {"notes": ["With 2% less and more volume (steps of 0.02 in ln V), and the shape and atoms relaxed, the pressure changes by +0.84 and −0.76 GPa, which is a bulk modulus of 40.1 GPa. Each 1% of volume changes a by 0.10% and c by 0.79%.", "The r²SCAN+rVV10 gap changes by +43 meV when squeezed and by −32 meV when stretched. Those make no single slope. The squeezed side alone gives a dE/d ln V of −2.13 eV and the stretched side −1.61, and neither counts as a result.", "The least direct gap changes by +36 meV when squeezed and by −28 meV when stretched, so its dE/d ln V is −1.60 eV and its dE/dP is 39.9 meV per GPa."]}, "run_times": {"this_property": ["r²SCAN+rVV10 relaxation in a fixed cell, 5 runs (10 atoms, 162 k-points): from 13 s (4 steps) to 22 s (7 steps) on 16 vCPUs (AMD EPYC), summing to 79 s.", "r²SCAN+rVV10 single point with band energies, 3 runs (10 atoms, 98 k-points, bands at 41 k-points): 8 s each on 16 vCPUs (AMD EPYC), summing to 24 s.", "Together these used 27 vCPU-minutes."]}}